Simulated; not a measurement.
{"formula": "TiV5Mo4", "space_group": "P4/mmm", "property": "relaxed structure and formation energy", "method": {"name": "r²SCAN", "program": "dft", "known_error": "On magnetic metals in our tests, it missed measured formation enthalpies by 0.08 eV per atom and volumes by 2% on average. Its competing phases and elements may have used any of our builds. Put on one zero, their energies agreed within 0.13 meV per atom in nine of ten, but about one magnetic run in fifty ended in another state."}, "notes": ["A learned potential took the relaxation's first steps, and DFT finished it. No distortion of lower symmetry was looked for, except any that an order of spins or orbitals brings, so the crystal may be unstable against one.", "The hull is built from a list of measured and predicted phases of these elements, in the same method. Most of those were relaxed by a learned potential and then loosely by DFT, which in a few left the potential's cell as it was.", "In our tests the cohesive energies of 22 transition metals missed by 0.4 eV per atom on average, and a compound carries its elements' errors in proportion.", "The states at the Fermi level are averaged over about 0.1 eV.", "A label such as V1 counts that element's sites, in the structure's order.", "The formation energy is relative to ω-Ti (lower in r²SCAN than its usual form), bcc V and bcc Mo.", "Our list of phases has no other structure of this formula, so none was compared.", "r²SCAN can give a metal moments that are too large, or that the real one lacks, and can choose the wrong order."], "caution": "Some of these results are doubtful; see the notes after them.", "values": {"formation_energy_eV_per_atom": -0.084, "energy_above_hull_meV_per_atom": 33, "cohesive_energy_eV_per_atom": 5.14, "band_gap_eV": 0.0, "states_at_fermi_level_per_eV_per_atom": 0.89, "unenhanced_sommerfeld_coefficient_mJ_per_K2_per_mol_of_atoms": 2.09, "density_g_per_cm3": 7.85, "volume_Å3_per_atom": 14.53, "magnetic_order": "ferromagnetic", "kind_of_order_is_decided_in_this_method": false, "net_moment_μB_per_formula_unit": 1.89, "dimensions_of_bonding": 3, "is_polar": false, "nearest_neighbours_Å": {"V–Mo": 2.61, "Ti–V": 2.74}, "neighbours": {"Ti": "8 V at 2.74 Å, 4 Ti at 3.07 Å and 2 Mo at 3.12 Å", "V1": "8 Mo at 2.65 Å and 6 V (2 at 3.04 and 4 at 3.07 Å)", "V2": "4 Mo at 2.61 Å, 4 Ti at 2.74 Å and 6 V (1 at 3.00, 4 at 3.07 and 1 at 3.36 Å)", "V3": "8 Mo (4 at 2.65 and 4 at 2.67 Å) and 6 V (1 at 3.00, 1 at 3.04 and 4 at 3.07 Å)", "Mo1": "8 V (4 at 2.61 and 4 at 2.67 Å), 5 Mo at 3.07 Å and 1 Ti at 3.12 Å", "Mo2": "8 V at 2.65 Å and 6 Mo (1 at 3.05 and 5 at 3.07 Å)"}, "lowest_mixture_of_other_formulas": [{"formula": "V3Mo2", "space_group": "R-3m", "share_of_atoms": 0.833, "formation_energy_eV_per_atom": -0.121, "structure_is_by_analogy": true}, {"formula": "Ti3Mo2", "space_group": "R-3m", "share_of_atoms": 0.167, "formation_energy_eV_per_atom": -0.101, "structure_is_by_analogy": true}], "energy_above_that_mixture_meV_per_atom": 33}, "structure": {"cell": {"a": 3.068, "c": 15.436}, "sites": [["Ti", "1a", 0, 0, 0], ["V", "1d", 0.5, 0.5, 0.5], ["V", "2h", 0.5, 0.5, 0.1088], ["V", "2h", 0.5, 0.5, 0.303], ["Mo", "2g", 0, 0, 0.2023], ["Mo", "2g", 0, 0, 0.4013]], "relaxed_in": "r²SCAN", "before_relaxation": {"source": "a calculated one from the Alexandria database", "space_group": "P4/mmm", "cell": {"a": 3.079, "c": 15.49}, "sites": [["Ti", "1a", 0, 0, 0], ["V", "1d", 0.5, 0.5, 0.5], ["V", "2h", 0.5, 0.5, 0.1076], ["V", "2h", 0.5, 0.5, 0.3023], ["Mo", "2g", 0, 0, 0.2012], ["Mo", "2g", 0, 0, 0.4011]]}}, "notes_on_the_results": {"notes": ["The relaxed crystal is itself among the listed phases, one from Alexandria.", "The magnetic order is undecided, since the lowest states are too close to rank with confidence."]}, "run_times": {"relaxation_and_ground_state": ["The learned potential PET-OMat, first guess at the structure, which DFT may not use (10 atoms): 15 s on 4 vCPUs (AMD EPYC).", "r²SCAN single point, 8 runs (10 atoms): from 11 s (256 k-points, light settings) to 40 s (576 k-points, spin-polarised) on 4 vCPUs (AMD EPYC), summing to 2.7 min.", "r²SCAN single point, 7 runs (20 atoms, spin-polarised): from 12 s (128 k-points, light settings) to 41 s (288 k-points) on 16 vCPUs (AMD EPYC), summing to 2.1 min.", "r²SCAN relaxation, 2 runs (288 k-points, spin-polarised, 5 steps): 16 s (10 atoms) and 63 s (20 atoms) on 16 vCPUs (AMD EPYC).", "r²SCAN single point, 2 runs (20 atoms, 128 k-points, spin-polarised, light settings): 48 s to 1.8 min each on 16 vCPUs (AMD EPYC).", "r²SCAN single point with band energies (10 atoms, 576 k-points, bands at 162 k-points, spin-polarised): 23 s on 16 vCPUs (AMD EPYC).", "Together these used 1.9 vCPU-hours."]}}